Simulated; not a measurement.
{"formula": "KHoIn2I6", "space_group": "R3", "property": "electric field gradients and quadrupole couplings", "method": {"name": "r²SCAN+rVV10", "program": "our DFT code", "known_error": "In our tests on 74 crystals, 83 quadrupole couplings of various elements lay typically 10% from the measured ones, and within 25% four times in five, though small ones can be far off."}, "notes": ["The gradients are for atoms at rest. Vzz is the tensor's principal value of largest size. A coupling is the size of eQVzz/h, for the isotope's tabulated quadrupole moment Q (Stone, IAEA, INDC(NDS)-0833, 2021). A site's number counts its element's sites in the structure's order.", "Spin–orbit coupling is left out, which can move the gradients at and beside In and I. In our tests it moved some heavy elements' by next to nothing, and Bi's in Bi₂Se₃ by over half.", "Any hyperfine field from the 4f moments of Ho is left out.", "The remaining notes are on the crystal's structure and ground state.", "Ho is calculated as trivalent, with its 4f electrons held in the core, so their moment and levels are left out. Its PAW file is pslibrary's, regenerated with an added f projector that was set by agreement with VASP.", "The gap in r²SCAN+rVV10 is usually too narrow, but the 4f levels that are left out, above all Pr's and Tb's, can really lie inside a wide gap, and make the real one narrower still.", "The ground state's values with spin–orbit coupling are our DFT code's without it, plus the changes that VASP finds in r²SCAN, since our DFT code can't add it with our PAW files that hold 4f electrons in the core."], "caution": "Some of these results are doubtful; see the notes after them.", "structure": {"cell": {"a": 8.576, "c": 20.777}, "sites": [["K", "3a", 0, 0, 0], ["Ho", "3a", 0, 0, 0.4876], ["In", "3a", 0, 0, 0.2792], ["In", "3a", 0, 0, 0.7969], ["I", "9b", 0.0198, 0.4012, 0.2327], ["I", "9b", 0.0573, 0.6707, 0.0646]], "relaxed_in": "r²SCAN+rVV10", "starting_structure": "a calculated one from the Alexandria database"}, "values": {"sites": {"K": {"Vzz_1e21_V_per_m2": 0.76, "asymmetry": 0.0, "isotope": "39K", "quadrupole_coupling_size_MHz": 1.11, "highest_NQR_line_MHz": 0.556}, "Ho": {"Vzz_1e21_V_per_m2": null}, "In1": {"Vzz_1e21_V_per_m2": 0.32, "asymmetry": 0.0, "isotope": "115In", "quadrupole_coupling_size_MHz": 6.03, "highest_NQR_line_MHz": 1.0}, "In2": {"Vzz_1e21_V_per_m2": 1.26, "asymmetry": 0.0, "isotope": "115In", "quadrupole_coupling_size_MHz": 23.4, "highest_NQR_line_MHz": 3.9}, "I1": {"Vzz_1e21_V_per_m2": 11.4, "asymmetry": 0.9, "Vzz_axis": "towards a neighbouring Ho", "isotope": "127I", "quadrupole_coupling_size_MHz": 190, "highest_NQR_line_MHz": 51.1}, "I2": {"Vzz_1e21_V_per_m2": -11.4, "asymmetry": 0.59, "Vzz_axis": "at 88° to its shortest bond (to Ho)", "isotope": "127I", "quadrupole_coupling_size_MHz": 190, "highest_NQR_line_MHz": 53.8}}}, "ground_state": {"method": "r²SCAN+rVV10", "program": "our DFT code", "energy_above_hull_meV_per_atom": 54, "magnetic_order_without_4f_moments": "none"}, "notes_on_the_results": {"notes": ["In 10²¹ V/m², Vzz comes out as −0.04 (asymmetry 0.00) at Ho. That isn't given as a value, since the 4f electrons are frozen as a round shell, which leaves out their own gradient.", "By Löwdin's projections, I1's p orbital along the axis of Vzz holds 1.74 electrons, and the two across it 1.81 each on average; I2's p orbital along the axis of Vzz holds 1.86 electrons, and the two across it 1.75 each on average. These counts move charge from anions to cations, so they compare only between sites with like neighbours, and to about 0.03 electron. In our tests an imbalance of under 0.2 electron followed the gradient poorly.", "Where the asymmetry is near 1, Vzz's sign and axis say little."]}, "run_times": {"this_property": ["Our DFT code, r²SCAN+rVV10 single point with electric field gradients (10 atoms, 98 k-points): 23 s on 4 vCPUs (AMD EPYC).", "Our DFT code, r²SCAN+rVV10 single point (10 atoms, 98 k-points): 29 s on 4 vCPUs (AMD EPYC).", "Together these used 3.5 vCPU-minutes."]}}